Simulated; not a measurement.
{"formula": "Ba2AgSb3", "space_group": "Fmmm", "property": "Mössbauer parameters", "of": {"nucleus": "121Sb"}, "method": {"name": "r²SCAN+rVV10", "program": "dft", "known_error": "In our tests its isomer shifts missed 16 measured ones by 0.5 mm/s on average, and its quadrupole couplings missed 83 measured ones of various elements, three of them Sb's, by 10% in the median."}, "notes": ["The parameters are for atoms at rest. Velocities are for the γ ray of 37.13 keV. The coupling is eQVzz, for the ground level's tabulated quadrupole moment Q of −543 mb (Stone, IAEA, INDC(NDS)-0833, 2021). A site's number counts its element's sites in the structure's order.", "The isomer shift is against InSb, from the density at the nucleus by a straight line that is fitted to the measured shifts of 16 sites. In our tests that line put InSb itself at +0.47 mm/s, and not at zero. How well it ranks similar crystals hasn't been tested.", "Spin–orbit coupling is left out, which can move the gradients at and beside Sb. In our tests it moved some heavy elements' by next to nothing, and Bi's in Bi₂Se₃ by over half."], "structure": {"cell": {"a": 9.654, "b": 10.48, "c": 16.171}, "sites": [["Ba", "8f", 0.25, 0.25, 0.25], ["Ba", "8g", 0.2414, 0, 0], ["Ag", "8i", 0, 0, 0.325], ["Sb", "8i", 0, 0, 0.159], ["Sb", "16m", 0, 0.2203, 0.4114]], "relaxed_in": "r²SCAN+rVV10", "starting_structure": "a guess, made by putting other elements into a known structure and scaling its cell"}, "values": {"sites": {"Sb1": {"isomer_shift_mm_per_s": -1.09, "quadrupole_coupling_mm_per_s": -20.81, "Vzz_1e21_V_per_m2": 47.5, "asymmetry": 0.39, "Vzz_axis": "along b"}, "Sb2": {"isomer_shift_mm_per_s": -0.25, "quadrupole_coupling_mm_per_s": 15.55, "Vzz_1e21_V_per_m2": -35.5, "asymmetry": 0.68, "Vzz_axis": "along a"}}, "mean_isomer_shift_mm_per_s": -0.53}, "ground_state": {"method": "r²SCAN+rVV10", "program": "dft", "energy_above_hull_meV_per_atom": 94, "magnetic_order": "none"}, "notes_on_the_results": {"notes": ["By Löwdin's projections, Sb1's valence shell holds 1.66 s and 3.65 p electrons, of which the p orbital along the axis of Vzz holds 0.88 electrons, and the two across it 1.38 each on average; Sb2's valence shell holds 1.62 s and 3.63 p electrons, of which the p orbital along the axis of Vzz holds 1.46 electrons, and the two across it 1.08 each on average. These counts move charge from anions to cations, so they compare only between sites with like neighbours, and to about 0.03 electron. In our tests such counts followed large changes of a gradient, but not always those of about 10%. In a few test crystals an s electron was worth about −19 mm/s of shift, and a p electron +1."]}, "run_times": {"this_property": ["r²SCAN+rVV10 single point with electric field gradients, 2 runs (12 atoms): 15 s (480 k-points) and 16 s (200 k-points) on 16 vCPUs (AMD EPYC).", "r²SCAN+rVV10 single point (12 atoms, 200 k-points): 19 s on 16 vCPUs (AMD EPYC).", "Together these used 13 vCPU-minutes."]}}